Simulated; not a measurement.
{"formula": "ScTa2Ru2", "space_group": "Cmcm", "property": "Mössbauer parameters", "of": {"nucleus": "99Ru"}, "method": {"name": "r²SCAN", "program": "dft", "known_error": "In our tests its isomer shifts missed 11 measured ones by 0.06 mm/s on average, of a range of 1.9."}, "notes": ["The parameters are for atoms at rest. Velocities are for the γ ray of 89.4 keV. The coupling is eQVzz, for the excited level's tabulated quadrupole moment Q of +231 mb (Stone, IAEA, INDC(NDS)-0833, 2021). A site's number counts its element's sites in the structure's order.", "The isomer shift is against Ru metal, from the density at the nucleus by a straight line that is fitted to the measured shifts of 11 sites. Four of those are complex ions, which we calculated in salts of our own choice. We haven't compared this nucleus's calculated couplings with measured ones.", "Spin–orbit coupling is left out, which can move the gradients at and beside Ta. In our tests it moved some heavy elements' by next to nothing, and Bi's in Bi₂Se₃ by over half.", "Where the asymmetry is near 1, the signs and Vzz's axis say little."], "caution": "Some of these results are doubtful; see the notes after them.", "structure": {"cell": {"a": 3.167, "b": 22.969, "c": 4.518}, "sites": [["Sc", "4c", 0, 0.1461, 0.25], ["Ta", "4c", 0, 0.756, 0.25], ["Ta", "4c", 0, 0.9502, 0.25], ["Ru", "4c", 0, 0.3549, 0.25], ["Ru", "4c", 0, 0.5451, 0.25]], "relaxed_in": "r²SCAN", "starting_structure": "a calculated one from the Alexandria database"}, "values": {"sites": {"Ru1": {"isomer_shift_mm_per_s": -0.03, "quadrupole_coupling_mm_per_s": 0.17, "Vzz_1e21_V_per_m2": 2.16, "asymmetry": 0.0, "Vzz_axis": "along c"}, "Ru2": {"isomer_shift_mm_per_s": -0.04, "quadrupole_coupling_mm_per_s": 0.23, "Vzz_1e21_V_per_m2": 2.94, "asymmetry": 0.99}}, "mean_isomer_shift_mm_per_s": -0.04}, "ground_state": {"method": "r²SCAN", "program": "dft", "energy_above_hull_meV_per_atom": 66, "magnetic_order": "none"}, "notes_on_the_results": {"notes": ["At Ru2 the asymmetry is so near 1 that the quadrupole coupling and Vzz have no sign.", "By Löwdin's projections, Ru1's d orbitals hold 7.42 electrons, and dxy + dx²−y² − (dxz + dyz)/2 − dz² is −0.12, with z along the axis of Vzz; Ru2's d orbitals hold 7.37 electrons, and dxy + dx²−y² − (dxz + dyz)/2 − dz² is +0.04, with z along the axis of Vzz. These counts move charge from anions to cations, so they compare only between sites with like neighbours, and to about 0.03 electron. A positive imbalance makes Vzz more positive, but uneven p orbitals, which aren't counted, often outweigh it."]}, "run_times": {"this_property": ["r²SCAN single point with electric field gradients, 2 runs (10 atoms): 17 s (1,120 k-points) and 27 s (2,700 k-points) on 16 vCPUs (AMD EPYC).", "r²SCAN single point (10 atoms, 640 k-points): 44 s on 4 vCPUs (AMD EPYC).", "Together these used 15 vCPU-minutes."]}}